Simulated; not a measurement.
{"formula": "HgZn2Se3", "space_group": "Cc", "property": "phonon spectrum", "method": {"name": "harmonic phonons by finite displacements in r²SCAN+rVV10", "program": "The DFT code for the forces and phonopy 4.13 for the dynamical matrices, with our own scripts for the force constants, their interpolation and the sums", "known_error": "In our tests of r²SCAN on insulators without moments, the highest optical frequency at Γ, without any longitudinal shift, was typically 1.3% from the measured one (91 crystals) and the entropy at 298 K 1.2% (62), with nine in ten within about 6 and 4%, but one soft polar mode was 30% too low. Those tests had phonopy's usual interpolation, and not this one, which hasn't been tested against measurement. It's least sure for the softest sound waves, which it can make too stiff or too soft, and so for the displacements, above all in layers, chains or molecules."}, "notes": ["The force constants are from frozen waves at 6 distinct wavevectors, on a superlattice that is at least 14 Å across.", "The LO–TO splitting is from Born charges and ε∞ found by perturbation theory with r²SCAN.", "The optical frequencies at Γ are without the shift of the longitudinal modes.", "The sums over the modes are given whether or not the crystal survives to each temperature, and leave out anharmonicity and thermal expansion.", "An instability between the calculated wavevectors could be missed, as could a weak one to a uniform strain.", "The Debye temperature is that of a Debye spectrum with the same mean frequency, and can lie far from the usual one, which rests on the sound waves.", "Wavevectors q are in the reciprocal axes of the conventional cell. After ≡ comes the shortest equivalent one.", "The values leave out spin–orbit coupling.", "The remaining notes are on the crystal's structure and ground state.", "Without spin–orbit coupling, a narrow gap in r²SCAN+rVV10 of a compound of Sb, Te, Hg or Tl can be too wide as well as too narrow.", "With spin–orbit coupling a gap in r²SCAN+rVV10 is usually too narrow, so it needn't be nearer the real one than the gap without."], "values": {"has_imaginary_modes": false, "highest_frequency_cm-1": 241, "optical_frequencies_at_gamma_cm-1": [28, 29, 38, 41, 50, 57, 64, 69, 78, 81, 131, 135, 147, 147, 154, 160, 166, 170, 177, 178, 182, 193, 198, 200, 200, 205, 206, 212, 212, 215, 218, 225, 226], "highest_longitudinal_frequency_at_gamma_cm-1": 241, "frequencies_at_zone_boundary_cm-1": {"q = (1, 0, 0) ≡ (0, 1, 0)": [25, 28, 32, 32, 35, 38, 48, 54, 63, 67, 79, 79, 94, 103, 132, 135, 150, 160, 164, 165, 174, 177, 179, 188, 194, 195, 201, 205, 206, 208, 214, 214, 221, 222, 228, 229], "q = (1/2, 1/2, 0)": [26, 33, 34, 35, 41, 44, 53, 61, 68, 70, 77, 82, 97, 108, 128, 137, 144, 148, 159, 168, 172, 174, 179, 186, 194, 201, 203, 206, 209, 214, 215, 218, 219, 220, 224, 229], "q = (0, 0, 1/2)": [26, 26, 29, 29, 39, 39, 61, 61, 65, 65, 73, 73, 102, 102, 138, 138, 150, 150, 166, 166, 171, 171, 180, 180, 196, 196, 202, 202, 209, 209, 218, 218, 224, 224, 226, 226], "q = (1/2, 1/2, 1/2)": [26, 27, 31, 34, 38, 41, 53, 61, 64, 65, 66, 75, 108, 115, 124, 131, 149, 155, 164, 166, 170, 175, 181, 188, 197, 203, 204, 204, 209, 210, 212, 214, 217, 220, 226, 230], "q = (1, 0, 1/2) ≡ (0, 1, 1/2)": [28, 28, 36, 36, 44, 44, 61, 61, 68, 68, 75, 75, 115, 115, 129, 129, 140, 140, 163, 163, 172, 172, 181, 181, 200, 200, 208, 208, 214, 214, 217, 217, 220, 220, 222, 222]}, "dispersion_cm-1": {"(ζ, 0, 0)": {"ζ = 0": [0, 0, 0, 28, 29, 38, 41, 52, 57, 64, 69, 79, 81, 131, 137, 147, 147, 154, 160, 166, 171, 177, 182, 185, 193, 199, 200, 204, 206, 212, 212, 215, 215, 220, 226, 238], "ζ = 1/2*": [24, 29, 33, 35, 42, 43, 52, 57, 67, 73, 77, 81, 97, 116, 124, 137, 144, 148, 159, 168, 173, 174, 182, 183, 196, 197, 204, 208, 211, 213, 215, 217, 219, 221, 223, 229], "ζ = 1": [25, 28, 32, 32, 35, 38, 48, 54, 63, 67, 79, 79, 94, 103, 132, 135, 150, 160, 164, 165, 174, 177, 179, 188, 194, 195, 201, 205, 206, 208, 214, 214, 221, 222, 228, 229]}, "(0, ζ, 0)": {"ζ = 0": [0, 0, 0, 28, 29, 38, 41, 50, 59, 64, 69, 78, 81, 131, 135, 147, 147, 156, 160, 170, 170, 178, 179, 183, 195, 198, 200, 205, 206, 208, 212, 213, 218, 223, 225, 238], "ζ = 1/2*": [19, 27, 30, 34, 37, 41, 45, 51, 59, 63, 71, 74, 81, 124, 133, 139, 152, 157, 163, 167, 173, 178, 180, 184, 192, 200, 201, 205, 206, 208, 211, 217, 218, 223, 224, 234], "ζ = 1": [25, 28, 32, 32, 35, 38, 48, 54, 63, 67, 79, 79, 94, 103, 132, 135, 150, 160, 164, 165, 174, 177, 179, 188, 194, 195, 201, 205, 206, 208, 214, 214, 221, 222, 228, 229]}, "(0, 0, ζ)": {"ζ = 0": [0, 0, 0, 28, 30, 38, 42, 51, 57, 64, 69, 78, 81, 131, 136, 147, 148, 154, 166, 169, 171, 177, 178, 182, 193, 199, 200, 202, 206, 209, 212, 215, 218, 223, 226, 235], "ζ = 1/4*": [18, 18, 28, 30, 38, 38, 54, 58, 59, 66, 69, 75, 77, 126, 137, 146, 148, 149, 166, 168, 170, 174, 179, 180, 193, 198, 201, 202, 209, 210, 215, 217, 217, 224, 225, 232], "ζ = 1/2": [26, 26, 29, 29, 39, 39, 61, 61, 65, 65, 73, 73, 102, 102, 138, 138, 150, 150, 166, 166, 171, 171, 180, 180, 196, 196, 202, 202, 209, 209, 218, 218, 224, 224, 226, 226]}}, "density_of_states": {"bin_width_cm-1": 20, "percent_of_modes": [0, 13, 8, 12, 2, 2, 6, 6, 12, 8, 22, 8, 0]}, "mean_frequency_cm-1": 138, "mean_frequency_by_element_cm-1": {"Hg": 62, "Zn": 145, "Se": 158}, "debye_temperature_of_the_mean_frequency_K": 264, "widest_gap_cm-1": 0, "zero_point_energy_meV_per_atom": 25.6, "vibrational_free_energy_meV_per_atom": {"50 K": 24, "100 K": 18, "200 K": -8, "298 K": -45, "600 K": -202, "1000 K": -469}, "vibrational_entropy_J_per_K_mol_atoms": {"50 K": 7.6, "100 K": 17.1, "200 K": 31.3, "298 K": 40.6, "600 K": 57.6, "1000 K": 70.3}, "isochoric_heat_capacity_J_per_K_mol_atoms": {"50 K": 9.9, "100 K": 17.6, "200 K": 22.6, "298 K": 23.8, "600 K": 24.7, "1000 K": 24.8}, "isochoric_specific_heat_at_298_K_J_per_g_K": 0.252, "mean_on_site_force_constant_N_per_m": {"Hg": 74, "Zn": 98, "Se": 133}, "rms_displacement_along_one_axis_at_298_K_Å": {"Hg": 0.163, "Zn": 0.123, "Se": 0.112}, "rms_displacement_along_one_axis_at_0_K_Å": {"Hg": 0.046, "Zn": 0.05, "Se": 0.043}, "rms_displacement_by_axis_at_298_K_Å": {"Hg": {"a": 0.16, "b": 0.162, "c": 0.169}, "Zn": {"a": 0.124, "b": 0.122, "c": 0.123}, "Se": {"a": 0.112, "b": 0.111, "c": 0.114}}}, "structure": {"cell": {"a": 7.094, "b": 12.335, "c": 7.073, "beta": 109.09}, "sites": [["Hg", "4a", 0, 0.0873, 0], ["Zn", "4a", 0.0025, 0.417, 0.0037], ["Zn", "4a", 0.0034, 0.2545, 0.5056], ["Se", "4a", 0.1055, 0.4184, 0.3698], ["Se", "4a", 0.1379, 0.2629, 0.8726], ["Se", "4a", 0.1405, 0.0947, 0.3961]], "relaxed_in": "r²SCAN+rVV10", "starting_structure": "a calculated one from the Alexandria database"}, "ground_state": {"method": "r²SCAN+rVV10", "program": "dft", "energy_above_hull_meV_per_atom": 15, "magnetic_order": "none"}, "notes_on_the_results": {"notes": ["For the interpolation, each force constant, apart from the dipoles' part, which is summed by Ewald's method, is shared among its pair's periodic images, with weights that fall as the seventh power of their distance, and the shares are then adjusted to meet Born and Huang's conditions of rotational invariance and zero stress. That leaves the modes at the superlattice's own wavevectors as they were calculated.", "The zone's boundary is listed only where a wave doubles the cell. The softest mode there has 81% of its kinetic energy on Hg and 18% on Se, and moves the atoms mostly along c. Hg moves furthest.", "The spectrum has no gap wider than 6 cm⁻¹.", "The dispersion's lines are in the reciprocal axes of the conventional cell, and run from Γ up to the wave that doubles the primitive cell. A point with * is interpolated, which is least sure for the lowest branches, and can make a real mode imaginary, or an imaginary one real. At ζ = 0 the longitudinal modes have their shift for that direction."]}, "run_times": {"this_property": ["r²SCAN+rVV10 single point, 163 runs: from 16 s (12 atoms, 192 k-points) to 68 s (24 atoms, 96 k-points) on 16 vCPUs (AMD EPYC), summing to 2.2 h.", "r²SCAN DFPT permittivity and Born charges with their ground state (12 atoms, 100 k-points, further k-points of its own for the field's response): 8 s on one H100 GPU.", "phonopy, phonon spectrum and thermal properties from given force constants (12 atoms): 4 s on 4 vCPUs (AMD EPYC).", "phonopy, phonon spectrum and thermal properties from given force constants (12 atoms): 26 s on 1 vCPU (Intel Xeon).", "phonopy, phonon density of states from given force constants (12 atoms): 10 s on 1 vCPU (Intel Xeon).", "phonopy, phonon dispersion from given force constants (12 atoms): 1 s on 1 vCPU (Intel Xeon).", "Together these used 35 vCPU-hours and 8 s of an H100."]}}